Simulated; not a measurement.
{"formula": "Bi2S3", "space_group": "Pnma", "property": "the electronic and static permittivities, Born charges and optical vibrations at Γ", "method": {"name": "the dielectric response, starting from the crystal as relaxed in r²SCAN+D4", "program": "our DFT code", "run_in": "r²SCAN+D4", "as_run": ["Our DFT code calculated the response to a field by perturbation theory in r²SCAN, and the vibrations at Γ from displacements in r²SCAN+D4, for the relaxed crystal."], "by_quantity": ["birefringence: r²SCAN, of the electrons alone, at long wavelengths; in size", "electronic permittivity: r²SCAN", "refractive index: r²SCAN, of the electrons alone, at long wavelengths"], "in_general": "Perturbation theory gives the electronic permittivity and, except in most magnets, the Born charges. Where it can't take the ground state's functional, another stands in. Harmonic vibrations give the ions' part. Against measurements, r²SCAN's electronic permittivity was typically 5% off (HSE06's 2%), at worst 31% high or 66% low, and the top frequency 3%. Across 120 crystals, r²SCAN's static permittivity was typically 4% off below 20, and 21% above. Our DFT code gives the electrons' response and force constants. A repeat uses VASP. Our own scripts take slopes where runs give only forces or Berry phases, impose symmetry and sum rules, find the modes, and apply Gonze and Lee's formulas."}, "notes": ["Our DFT code calculated the response to a field by perturbation theory in r²SCAN, and the vibrations at Γ from displacements in r²SCAN+D4, for the relaxed crystal."], "caution": "Some of these results are doubtful; see the notes after them.", "values": {"electronic_permittivity": "11.6 (in r²SCAN)", "static_permittivity": 65.6, "refractive_index": "3.406 (in r²SCAN)", "birefringence": "0.562 (in r²SCAN)", "lowest_optical_vibration_at_Γ_in_cm⁻¹": 17, "highest_vibration_at_Γ_without_the_longitudinal_shift_in_cm⁻¹": 306, "highest_vibration_at_Γ_with_the_longitudinal_shift_in_cm⁻¹": 306}, "structure": {"cell": {"a": 11.425, "b": 3.989, "c": 11.1}, "sites": [["Bi", "4c", 0.0151, 0.25, 0.1741], ["Bi", "4c", 0.3407, 0.25, 0.9671], ["S", "4c", 0.0487, 0.25, 0.6285], ["S", "4c", 0.2131, 0.25, 0.3074], ["S", "4c", 0.3785, 0.25, 0.5571]], "relaxed_in": "r²SCAN+D4", "starting_structure": "a measured one from the Crystallography Open Database"}, "notes_on_the_results": {"notes": ["Electronic permittivity ε∞, with the ions held: 9.22 along a, 12.95 along b and 12.63 along c, with a mean of 11.60. Well below the gap and above the vibrations, the mean gives a refractive index of 3.406, and the birefringence is 0.562. Light that passes straight through the layers has indices of 3.554 and 3.599, which differ by 0.045.", "Born charges in e, as means over directions: Bi1 +5.23 (principal values +3.06, +5.54 and +7.11), Bi2 +4.79 (principal values +3.58, +4.24 and +6.55), S1 −3.44 (principal values −4.25, −4.01 and −2.05), S2 −3.06 (principal values −3.60, −3.58 and −2.00), S3 −3.53 (principal values −4.47, −4.10 and −2.01).", "Static permittivity, with the ions free and the cell held: 17.5 along a, 88.4 along b and 90.9 along c, with a mean of 65.6. For a field straight across the layers it is 17.5. Of the 54.0 that the ions add to the mean, 20.2 comes from the vibration at 103 cm⁻¹ (kinetic energy 81% S and 19% Bi), 9.67 from that at 78 cm⁻¹ (74% Bi and 26% S) and 7.39 from that at 53 cm⁻¹ (83% Bi and 17% S). The lowest vibration that adds 0.1 or more is at 29 cm⁻¹ (93% Bi), and adds 0.39. The polar vibrations' mean frequency, weighted by what each adds and taken over inverse squares, is 74 cm⁻¹.", "Optical vibrations at Γ, without the longitudinal shift, run from 17 to 306 cm⁻¹, and number 57. The lowest one's kinetic energy is 86% Bi and 14% S, and the highest one's 91% S. With the field that a long polar wave brings, the highest frequency in any direction is 306 cm⁻¹.", "The lowest frequency is too near zero to tell whether the crystal would distort, since for such a vibration a real one under 20 cm⁻¹ can't be told from an imaginary one."], "on_the_method": {"caveats": ["The lowest frequency is too near zero to tell whether the crystal would distort, since for such a vibration a real one under 20 cm⁻¹ can't be told from an imaginary one."]}}, "run_times": {"this_calculation": ["Our DFT code, r²SCAN+D4 finite-difference Γ-point phonons with their ground state (20 atoms, 32 k-points): 7.0 min on 16 vCPUs (Intel Xeon).", "Our DFT code, r²SCAN DFPT permittivity and Born charges with their ground state (20 atoms, 32 k-points, 160-point k-mesh for the field's response in a reduced basis): 6.0 min on 16 vCPUs (Intel Xeon).", "Together these used 3.5 vCPU-hours."]}}